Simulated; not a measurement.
{"formula": "HoPt2", "space_group": "Fd-3m", "property": "relaxed structure and ground state", "method": {"name": "r²SCAN+D4", "program": "our DFT code", "in_general": "The crystal is relaxed with density functional theory in our DFT code, a plane-wave PAW code, using r²SCAN+D4, with spin. That is r²SCAN, a meta-GGA functional, with the D4 correction for dispersion forces. DFT starts from a learned potential's guess (PET-MAD or PET-OMat) where that lies near the starting structure, and from the starting structure too where the guess goes far. A few collinear magnetic orders are tried wherever a moment survives, and the relaxation keeps the starting symmetry unless such an order lowers it. All this is at 0 K, for perfectly ordered crystals, without zero-point energy, spin–orbit coupling or a Hubbard U. D4 adds an attraction between pairs of atoms, whose strength goes by their elements, their numbers of neighbours and their estimated charges, and a term for triples. For many elements the pairs' strength can change abruptly with the number of neighbours, which put steps of up to 40 meV per atom in the energies of their measured crystals as we scaled the cells. Such steps turned up with Be, Na, Mg, K, Ca, Cr, Mn, Fe, Co, Ni, Rb, Sr, Tc, Ru, Pd, In, Sn, Cs, Ba, Eu, Re, Os, Tl and Pb, though seldom with some of them. Smaller ones, of up to about 7 meV per atom, also turned up with some of the other elements, most often Mo and W.", "caveats": ["Holding 4f in the core leaves false steps in formation energy. Beyond La's own error against measurement, our sesquioxides in plain r²SCAN are bound too weakly by 0.4 eV for each Pr, 0.25 for Nd and 0.1 for Sm, and too strongly by up to 0.1 for Tb to Er and 0.2 for Tm.", "The steps are smaller in alloys. The energy above competing phases mostly cancels these steps. A frozen 4f shell overstates the lanthanides' contraction. In our r²SCAN tests against measured cells, insulators' volumes were typically 2% too large with Pr or Nd and 1 to 2% too small with Dy to Tm, against 0.5% too large with Y, La or Lu.", "Our PAW files hold the 4f electrons of Ho in the core, as those of a trivalent ion, so its 4f moments and levels are left out unless a method treats that shell by name."]}, "notes": ["Ho is calculated as trivalent, with its 4f electrons held in the core, so their moment and levels are left out. Its PAW file is pslibrary's, regenerated by Quantum ESPRESSO 7.5's atomic code with an added f projector that was set by agreement with VASP.", "Holding 4f in the core leaves false steps in formation energy. Beyond La's own error against measurement, our sesquioxides in plain r²SCAN are bound too weakly by 0.4 eV for each Pr, 0.25 for Nd and 0.1 for Sm, and too strongly by up to 0.1 for Tb to Er and 0.2 for Tm. Gd's and Lu's, with 4f in the valence, are 0.15 and 0.2 too weak on that scale. The steps are smaller in alloys. The energy above competing phases mostly cancels these steps. A frozen 4f shell overstates the lanthanides' contraction. In our r²SCAN tests against measured cells, insulators' volumes were typically 2% too large with Pr or Nd and 1 to 2% too small with Dy to Tm, against 0.5% too large with Y, La or Lu."], "structure": {"origin_choice": 2, "cell": {"a": 7.594}, "sites": [["Ho", "8a", 0.125, 0.125, 0.125], ["Pt", "16d", 0.5, 0.5, 0.5]], "relaxed_in": "r²SCAN+D4", "starting_structure": "a measured one from the Crystallography Open Database", "before_relaxation": {"space_group": "Fd-3m", "origin_choice": 2, "cell": {"a": 7.586}, "sites": [["Ho", "8a", 0.125, 0.125, 0.125], ["Pt", "16d", 0.5, 0.5, 0.5]]}}, "values": {"volume_Å3_per_atom": 18.25, "density_g_per_cm3": 16.84, "formation_energy_eV_per_atom": -1.197, "band_gap_eV": 0.0, "magnetic_order_without_4f_moments": "none"}, "measured": ["Measured at an unlisted temperature: a = 7.586 Å (Transactions of the Metallurgical Society of AIME 236, 1509, 1966; COD 1537883). The relaxed volume is 0.3% larger."], "notes_on_the_results": {"notes": ["Relaxed HoPt₂: space group Fd-3m, 6 atoms in the primitive cell, 18.25 Å³ per atom, 16.84 g/cm³", "Neighbours: Ho has 12 Pt at 3.15 Å and 4 Ho at 3.29 Å. Pt has 6 Pt at 2.68 Å and 6 Ho at 3.15 Å [icosahedron].", "Formation energy: −1.197 eV per atom, from hcp Ho (space group P6_3/mmc, with weak ferromagnetic 5d moments in r²SCAN+D4) and fcc Pt (space group Fm-3m).", "Magnetism: no moments. No lower state came from starting with parallel or opposed spins. Ho's 4f moment is left out, since its 4f electrons are held in the core.", "Band gap (r²SCAN+D4): none, so it is a metal. The density of states at the Fermi level, averaged over about 0.1 eV, is 0.48 per eV per atom."]}, "run_times": {"this_calculation": ["The learned potential PET-OMat, first guess at the structure, which DFT may not use (6 atoms): 7 s on 4 vCPUs (AMD EPYC).", "Our DFT code, r²SCAN+D4 single point, 11 runs: from 5 s (6 atoms, 8×8×8 k-mesh, light settings) to 19 s (12 atoms, 256 k-points, spin-polarised, light settings) on 4 vCPUs (Intel Xeon), summing to 95 s.", "Our DFT code, r²SCAN+D4 single point (12 atoms, 216 k-points, spin-polarised, light settings): 10 s on 16 vCPUs (Intel Xeon).", "Our DFT code, r²SCAN+D4 relaxation (6 atoms, 7×7×7 k-mesh, 5 steps): 9 s on 4 vCPUs (Intel Xeon).", "Our DFT code, r²SCAN+D4 single point with band energies (6 atoms, 432 k-points, bands at 72 k-points): 7 s on 4 vCPUs (Intel Xeon).", "Together these used 11 vCPU-minutes."]}}